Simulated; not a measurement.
{"formula": "K2ZrSi3O9·H2O", "space_group": "P2_12_12_1", "property": "surface energy and band edges", "of": {"face": "(0 0 1)", "termination": "H, with H at 0.35 Å, O at 0.68 Å, half a plane of O at 0.77 Å, Si at 2.26 Å, half a plane of O at 2.40 Å, KO at 2.61 Å and KO at 3.37 Å beneath it as cut"}, "method": {"name": "r²SCAN on a slab, with HSE06 for the band edges that are marked so", "program": "dft", "known_error": "In our tests on ten faces, ionisation energies were on average 0.4 eV off in HSE06 and 0.8 in r²SCAN, and up to 1.1 and 1.7 too low (MgO), and seven faces' affinities 0.3 and 0.4 eV off on average, and up to 0.9 and 1.2; the surface energy is untested."}, "notes": ["The band edges are the crystal's own, and leave out the face's states in the gap.", "The cut isn't flat, but goes round some atoms.", "The cut breaks 16.3 K–O (2.83 to 3.36 Å) and 2.7 Zr–O (2.08 Å) bonds per nm², besides 5.4 H···O (1.74 to 1.81 Å) hydrogen bonds, for the two new faces together.", "The slab is bare and stoichiometric. A learned potential (PET-OMat) chose its cut and starting positions, from which r²SCAN relaxed it, with its middle held. A reconstruction may have been missed.", "The remaining notes are on the crystal's structure and ground state.", "The gap in r²SCAN is typically 20 to 30% too narrow, by our tests."], "caution": "Some of these results are doubtful; see the notes after them.", "values": {"surface_energy_J_per_m2": 0.74, "ionisation_energy_eV": 8.32, "electron_affinity_eV": 2.58, "ionisation_energy_hse06_eV": 9.15, "electron_affinity_hse06_eV": 2.34, "gap_at_face_eV": 3.6, "filled_surface_states_above_valence_top_eV": 1.89, "empty_surface_states_below_conduction_bottom_eV": 0.24, "tensile_surface_stress_averaged_over_directions_N_per_m": 0.3, "outer_atoms_move_out_from_slab_middle_A": {"H": -0.9}}, "structure": {"cell": {"a": 7.187, "b": 10.27, "c": 13.339}, "sites": [["K", "4a", 0.134, 0.2183, 0.3682], ["K", "4a", 0.2155, 0.072, 0.0778], ["Zr", "4a", 0.2387, 0.5507, 0.2922], ["H", "4a", 0.0394, 0.1545, 0.6193], ["H", "4a", 0.1709, 0.2683, 0.593], ["Si", "4a", -0.0006, 0.177, 0.8282], ["Si", "4a", 0.0875, 0.865, 0.3344], ["Si", "4a", 0.2275, 0.4693, 0.0498], ["O", "4a", 0.0066, 0.9463, 0.2409], ["O", "4a", 0.0131, 0.414, 0.0609], ["O", "4a", 0.0365, 0.3302, 0.8157], ["O", "4a", 0.0638, 0.7107, 0.3166], ["O", "4a", 0.097, 0.616, 0.7702], ["O", "4a", 0.1289, 0.1828, 0.5684], ["O", "4a", 0.1372, 0.656, 0.575], ["O", "4a", 0.1931, 0.0993, 0.8549], ["O", "4a", 0.226, 0.4824, 0.4387], ["O", "4a", 0.2459, 0.4196, 0.6347]], "relaxed_in": "r²SCAN", "starting_structure": "a calculated one from the Materials Project", "slab": {"atoms": 144, "thickness_A": 26.7, "surface_cell": {"a": 7.19, "b": 10.27, "gamma": 90.0}}}, "ground_state": {"method": "r²SCAN", "program": "dft", "energy_above_hull_meV_per_atom": 0, "magnetic_order": "none"}, "notes_on_the_results": {"notes": ["Relaxing forms new H–O bonds of 1.03 Å.", "It moves K atoms by up to 2.3 Å, so the values are of a face that has rearranged, and may no longer end as it was cut.", "The surface energy isn't converged with thickness: a thinner slab gives 0.82 J/m².", "The gap at the face isn't converged with thickness: a thinner slab's is at most 3.11 eV.", "The surface stress isn't converged with thickness: a thinner slab gives 0.5 N/m."]}, "run_times": {"this_property": ["The learned potential PET-OMat, first guess at the structure, which DFT may not use (72 atoms): 23 s on 4 vCPUs (AMD EPYC).", "The learned potential PET-OMat, screening and relaxations of candidate slabs, 6 runs: from 10 s (at most 128 atoms) to 24 min (at most 200 atoms, 6 faces) on 16 vCPUs, summing to 49 min.", "r²SCAN relaxation in a fixed cell, 5 runs (cell with vacuum): from 3.2 min (72 atoms, 6 k-points, 18 steps) to 5.5 min (144 atoms, 6 k-points, 9 steps) on 16 vCPUs (Intel Xeon), summing to 21 min.", "r²SCAN single point, 9 runs: from 24 s (72 atoms, 4 k-points, cell with vacuum) to 2.0 min (144 atoms, 6 k-points, cell with vacuum) on 16 vCPUs, summing to 8.2 min.", "r²SCAN single point with band energies, 3 runs: from 16 s (72 atoms, 8 k-points, bands at 1 k-point) to 5.1 min (144 atoms, 6 k-points, bands at 17 k-points, cell with vacuum) on 16 vCPUs (Intel Xeon), summing to 5.7 min.", "HSE06 single point with band energies (72 atoms, 8 k-points, bands at 1 k-point): 48 s on 32 vCPUs (Intel Xeon).", "HSE06 single point (72 atoms, 4 k-points, cell with vacuum): 2.9 min on 16 vCPUs (Intel Xeon).", "Together these used 24 vCPU-hours.", "These runs were for 4 cuts of its faces together."]}}